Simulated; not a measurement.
{"property": "hyperfine couplings of a paramagnetic defect, as ESR and ENDOR would see them", "host": "α-quartz SiO₂", "formula": "SiO2", "defect": "Mg on a site of Si next to a vacancy of O", "symbol": "Mg_Si–v_O", "charge": 1, "spin_S": "1/2", "method": "Every coupling is calculated by DFT, and not measured, in the plane-wave PAW program VASP 6.6.1 (a patched build), with the tensors as in Szász, Hornos, Marsman and Gali (Phys. Rev. B 88, 075202). Each is under its method's name: the screened hybrid HSE06; DD-PBE0, an unscreened hybrid with a share of 1/ε∞ = 0.417 of exact exchange (with ε∞ from r²SCAN in our DFT code); the meta-GGA r²SCAN; or the GGA PBEsol. With less exact exchange a trapped carrier tends to spread further. The cell has 144 sites, on r²SCAN's lattice from our DFT code, with the Γ point alone, a cutoff of 405 eV and the PAW files Mg_pv, O and Si_GW. The starting structure and the spin came from an earlier search over sites, shapes and spins, in r²SCAN and HSE06 in our DFT code. HSE06 relaxed it at that spin, aiming at forces under 0.05 eV/Å. Each method was then made self-consistent at that one structure and spin, from HSE06's orbitals. The contact term includes VASP's perturbative term for the core's polarisation at O, which VASP finds with a GGA's potential in every method. It leaves out the frozen core's polarisation at Mg and Si. The calculation is scalar-relativistic, with no spin–orbit coupling, and so has no g shift and no orbital term. It has no vibrations either. Nuclear spins, moments and abundances are from EasySpin's table, after Stone (IAEA INDC(NDS)-0658 and 0650).", "lab_check": "For nuclei other than transition-metal guests' own, the method passed its check against 73 measured couplings of 45 centres: HSE06's median error in a coupling's size was 7%, with 65 within 30%. DD-PBE0's was 7%, r²SCAN's 10% and PBEsol's 19%. HSE06's median error in 16 measured quadrupole couplings' sizes was 8%, and 58 of 71 centres had the point group of their source's model. Signs weren't checked, and many of the measured values were read from abstracts or from others' tables. Another 8 measured centres have no finished calculation.", "known_error": "In tests in HSE06 on a few centres, the largest coupling of the atom with the most spin changed by up to 7% in a cell twice as large (5 centres, in SiC, AlN, Si₃N₄ and HfO₂), by up to 3% with a higher cutoff and finer grids (9 centres), and by under 1% when relaxed further (10). In the first two of those tests, weaker couplings changed by up to 11% and 6%. All of those were at the Γ point. For five more centres in smaller cells of InGaZnO₄, In₂O₃ and ZnO, three of them at a mean-value point, the higher cutoff and finer grids changed none by over 4%. In narrower gaps the spin reaches further, and the errors are larger: for Se⁺ in Si, in PBEsol, 512 sites on a mesh changed the nearest Si's coupling by about 20%, and a weaker one by over a factor of two. Each PAW file was tested on a few small radicals or free ions, against all-electron X2C in PySCF in the same functional, with the coupling's operator by our own code. Each isotope below has VASP's error in a for the worst test with s-like spin, and for the worst with pure p or d spin, whose a comes from polarisation alone, where there was such a test. Those errors are percentages of the all-electron HSE06 value, and a positive one lies on the side away from zero. With p or d spin, much of r²SCAN's and PBEsol's difference from HSE06 in a is this error in the core's treatment, so b and the atoms' spins compare the functionals more fairly. The field gradients weren't tested in that way. Quadrupole couplings of B, Zn, Ga, Ge and In may be somewhat off. Searching 61 defects again, with three times the random moves, found a lower state at 7 of their 183 stable charges (4%).", "definitions": "Couplings are for H = S·A·I, with the state's whole spin S, and include the sign of the isotope's magnetic moment. The isotropic part a is the contact term. The axial part b is half of the dipolar principal value of largest size, so an axial tensor has a + 2b along its axis and a − b across it. At g = 2, 28.0 MHz splits a line by 1 mT. Vzz is the electric field gradient's principal value of largest size, and η is |Vxx − Vyy|/|Vzz|. In the methods other than HSE06, b and Vzz are from the principal values whose axes lie nearest to HSE06's. An atom's spin is the net spin, in electrons, of all the space that is nearer to it than to any other atom, so a vacancy's is shared among its neighbours. The parts by angular momentum are those within its PAW sphere, which misses much of a diffuse orbital and can take in some of a neighbour's. Places are in Å from the defect's middle. They and the axes are in the Cartesian frame of the primitive cell below. A small v is a vacancy.", "notes": ["DD-PBE0 gathers the spin more tightly, and has a force of 0.7 eV/Å at this structure. In a host that screens so weakly HSE06 can still spread a hole too far."], "structure_in_HSE06": {"in_words": "One Mg lies on a 4-fold site of Si, with 3 O at 1.80 to 1.96 Å. One Si lies between the sites, with 4 O at 1.58 to 1.81 Å. A 2-fold site of O is empty, 1.70 Å from the Mg and 3.04 Å from the Si. A 4-fold site of Si is empty, 3.10 Å from the Mg and 1.42 Å from the Si. The two empty sites are 1.62 Å apart. Those two atoms are 4.47 Å apart. A host's atom between the sites, with an empty site beside it, has sometimes just swung aside, with its bonds whole.", "atoms_as_element_x_y_z_spin": ["Mg 1.04 -1.61 1.25 -0.01", "Si -1.24 1.16 -1.43 0.00", "O -1.59 -0.38 -1.48 0.00", "O -1.60 1.79 -0.02 0.00", "O 0.29 1.35 -1.84 0.00", "O 1.25 -2.46 -0.32 0.03", "O 0.07 -1.87 2.75 0.05", "O -2.14 2.14 -2.65 0.00", "O 2.73 -1.17 2.12 0.84"]}, "spin_on_all_atoms_by_element": {"HSE06": {"Mg": -0.01, "O": 1.02, "Si": -0.01}, "DD-PBE0": {"Mg": 0.0, "O": 1.01, "Si": -0.01}, "r²SCAN": {"Mg": -0.01, "O": 1.02, "Si": -0.01}, "PBEsol": {"Mg": -0.01, "O": 1.01, "Si": -0.01}}, "isotopes": {"²⁵Mg": {"I": "5/2", "γ/2π_MHz/T": -2.608, "Q_barn": 0.199, "natural_abundance_percent": 10.0, "tests_on_radicals": {"with s-like spin": {"all_electron_a_in_HSE06_MHz": -177, "VASP's_error_percent": {"HSE06": 0, "r²SCAN": -6, "PBEsol": 0}}, "VASP's_error_in_b_in_HSE06_percent": 1}}, "²⁹Si": {"I": "1/2", "γ/2π_MHz/T": -8.465, "natural_abundance_percent": 4.6832, "tests_on_radicals": {"with s-like spin": {"all_electron_a_in_HSE06_MHz": -416, "VASP's_error_percent": {"HSE06": 1, "r²SCAN": -5, "PBEsol": 2}}, "with pure p spin": {"all_electron_a_in_HSE06_MHz": -145, "VASP's_error_percent": {"HSE06": 3, "r²SCAN": -15, "PBEsol": 8}}, "VASP's_error_in_b_in_HSE06_percent": -1}}, "¹⁷O": {"I": "5/2", "γ/2π_MHz/T": -5.774, "Q_barn": -0.0256, "natural_abundance_percent": 0.038, "tests_on_radicals": {"with s-like spin": {"all_electron_a_in_HSE06_MHz": -275, "VASP's_error_percent": {"HSE06": 3, "r²SCAN": 15, "PBEsol": 6}}, "with pure p spin": {"all_electron_a_in_HSE06_MHz": -58.8, "VASP's_error_percent": {"HSE06": 5, "r²SCAN": 69, "PBEsol": 19}}, "VASP's_error_in_b_in_HSE06_percent": 2}}}, "about_the_shells": "No symmetry was imposed on the runs. The approximate point group has those of the crystal's operations that keep the nearby atoms within 0.07 Å (0.2 Å in a flexible network, if its bonds match), and the main spins and their couplings within 15%, in HSE06 or on a mesh if one was run. Spins and tensors are averaged over it, since the supercell and its k-point often have less symmetry than the defect. Where they split like nuclei by more than that, the group found is too low. A shell is the nuclei of one element that lie about as far from the defect's middle and whose principal values match within about 5% of the largest, by symmetry or by chance. Its values are their mean, and its place, neighbours and axis are those of one of them. Only the defect's own atoms, those with the most spin and the most strongly coupled are given, and none that lies nearly as close to the defect's image in the next cell. The values are for one frozen structure, whose spin can be gathered on fewer atoms than ESR finds. A real centre that hops or tunnels between like distortions shows their average, and one on another of the host's sites may differ.", "approximate_point_group": "C1", "shells": [{"nucleus": "²⁵Mg", "count": 1, "role": "the defect's own", "place_Å": "1.04 -1.61 1.25", "from_the_nearest_atom_with_the_most_spin_Å": 1.96, "neighbours": "3 O at 1.80 to 1.96 Å", "spin_on_each_atom": {"HSE06": -0.007, "DD-PBE0": -0.004, "r²SCAN": -0.01, "PBEsol": -0.007}, "spin_in_its_sphere_in_HSE06": {"s": -0.002, "p": -0.002, "d": -0.001}, "isotropic_a_MHz": {"HSE06": 3.5, "DD-PBE0": 3.46, "r²SCAN": 3.92, "PBEsol": 3.78}, "axial_b_MHz": {"HSE06": -0.3, "DD-PBE0": -0.31, "r²SCAN": -0.2, "PBEsol": -0.17}, "principal_values_in_HSE06_MHz": [3.87, 3.73, 2.91], "axis_of_b_in_HSE06": "0.85 0.17 0.51", "quadrupole_coupling_eQVzz/h_MHz": {"HSE06": -35.4, "DD-PBE0": -36.0, "r²SCAN": -34.0, "PBEsol": -31.8}, "η_in_HSE06": 0.76}, {"nucleus": "²⁹Si", "count": 1, "role": "the defect's own", "place_Å": "-1.24 1.16 -1.43", "from_the_nearest_atom_with_the_most_spin_Å": 5.81, "neighbours": "4 O at 1.58 to 1.81 Å", "spin_on_each_atom": {"HSE06": 0.0, "DD-PBE0": 0.0, "r²SCAN": 0.0, "PBEsol": 0.0}, "isotropic_a_MHz": {"HSE06": 0.0, "DD-PBE0": -0.02, "r²SCAN": 0.01, "PBEsol": 0.0}, "axial_b_MHz": {"HSE06": -0.07, "DD-PBE0": -0.07, "r²SCAN": -0.06, "PBEsol": -0.06}, "principal_values_in_HSE06_MHz": [-0.13, 0.08, 0.06], "axis_of_b_in_HSE06": "0.66 -0.44 0.61"}, {"nucleus": "¹⁷O", "count": 1, "role": "the one with the most spin in HSE06", "place_Å": "2.73 -1.17 2.12", "neighbours": "1 Si at 1.67 Å and 1 Mg at 1.96 Å", "spin_on_each_atom": {"HSE06": 0.838, "DD-PBE0": 0.92, "r²SCAN": 0.692, "PBEsol": 0.557}, "spin_in_its_sphere_in_HSE06": {"s": 0.012, "p": 0.665}, "isotropic_a_MHz": {"HSE06": -44.9, "DD-PBE0": -57.8, "r²SCAN": -78.5, "PBEsol": -18.5}, "core's_part_of_a_in_HSE06_MHz": 105, "axial_b_MHz": {"HSE06": -126, "DD-PBE0": -136, "r²SCAN": -105, "PBEsol": -81.9}, "principal_values_in_HSE06_MHz": [-296, 81.3, 80.1], "axis_of_b_in_HSE06": "-0.57 0.41 0.71", "quadrupole_coupling_eQVzz/h_MHz": {"HSE06": -14.0, "DD-PBE0": -15.5, "r²SCAN": -11.0, "PBEsol": -7.97}, "η_in_HSE06": 0.52}, {"nucleus": "²⁹Si", "count": 1, "place_Å": "3.68 -1.90 3.28", "from_the_nearest_atom_with_the_most_spin_Å": 1.67, "neighbours": "4 O at 1.59 to 1.67 Å", "spin_on_each_atom": {"HSE06": -0.01, "DD-PBE0": -0.009, "r²SCAN": -0.011, "PBEsol": -0.007}, "spin_in_its_sphere_in_HSE06": {"s": -0.004, "p": -0.01, "d": -0.001}, "isotropic_a_MHz": {"HSE06": 32.6, "DD-PBE0": 34.9, "r²SCAN": 30.2, "PBEsol": 24.6}, "axial_b_MHz": {"HSE06": -0.85, "DD-PBE0": -0.81, "r²SCAN": -0.6, "PBEsol": -0.57}, "principal_values_in_HSE06_MHz": [34.0, 33.0, 30.9], "axis_of_b_in_HSE06": "0.55 -0.54 0.64"}, {"nucleus": "¹⁷O", "count": 1, "place_Å": "0.07 -1.87 2.75", "from_the_nearest_atom_with_the_most_spin_Å": 2.82, "neighbours": "1 Si at 1.57 Å and 1 Mg at 1.80 Å", "spin_on_each_atom": {"HSE06": 0.051, "DD-PBE0": 0.018, "r²SCAN": 0.111, "PBEsol": 0.145}, "spin_in_its_sphere_in_HSE06": {"s": 0.002, "p": 0.045}, "isotropic_a_MHz": {"HSE06": -12.4, "DD-PBE0": -8.92, "r²SCAN": -19.7, "PBEsol": -11.4}, "core's_part_of_a_in_HSE06_MHz": 7.01, "axial_b_MHz": {"HSE06": -8.56, "DD-PBE0": -3.45, "r²SCAN": -17.2, "PBEsol": -21.2}, "principal_values_in_HSE06_MHz": [-29.5, -3.87, -3.72], "axis_of_b_in_HSE06": "0.65 0.69 0.33", "quadrupole_coupling_eQVzz/h_MHz": {"HSE06": -2.44, "DD-PBE0": -2.65, "r²SCAN": -1.96, "PBEsol": -1.91}, "η_in_HSE06": 0.04}, {"nucleus": "¹⁷O", "count": 1, "place_Å": "5.02 -2.16 2.45", "from_the_nearest_atom_with_the_most_spin_Å": 2.51, "neighbours": "2 Si at 1.60 to 1.63 Å", "spin_on_each_atom": {"HSE06": 0.058, "DD-PBE0": 0.041, "r²SCAN": 0.064, "PBEsol": 0.07}, "spin_in_its_sphere_in_HSE06": {"s": 0.001, "p": 0.053}, "isotropic_a_MHz": {"HSE06": -3.17, "DD-PBE0": -4.9, "r²SCAN": -5.68, "PBEsol": -0.85}, "core's_part_of_a_in_HSE06_MHz": 8.98, "axial_b_MHz": {"HSE06": -11.0, "DD-PBE0": -8.47, "r²SCAN": -11.8, "PBEsol": -11.7}, "principal_values_in_HSE06_MHz": [-25.2, 7.92, 7.77], "axis_of_b_in_HSE06": "0.81 -0.24 0.54", "quadrupole_coupling_eQVzz/h_MHz": {"HSE06": -5.11, "DD-PBE0": -5.33, "r²SCAN": -4.86, "PBEsol": -4.82}, "η_in_HSE06": 0.35}, {"nucleus": "¹⁷O", "count": 1, "place_Å": "3.78 -0.81 4.43", "from_the_nearest_atom_with_the_most_spin_Å": 2.56, "neighbours": "2 Si at 1.59 to 1.61 Å", "spin_on_each_atom": {"HSE06": 0.031, "DD-PBE0": 0.021, "r²SCAN": 0.039, "PBEsol": 0.045}, "spin_in_its_sphere_in_HSE06": {"s": 0.001, "p": 0.029}, "isotropic_a_MHz": {"HSE06": -5.68, "DD-PBE0": -6.56, "r²SCAN": -6.75, "PBEsol": -3.27}, "core's_part_of_a_in_HSE06_MHz": 4.83, "axial_b_MHz": {"HSE06": -6.22, "DD-PBE0": -4.56, "r²SCAN": -7.35, "PBEsol": -7.78}, "principal_values_in_HSE06_MHz": [-18.1, 0.72, 0.36], "axis_of_b_in_HSE06": "0.73 -0.28 0.62", "quadrupole_coupling_eQVzz/h_MHz": {"HSE06": -4.99, "DD-PBE0": -5.19, "r²SCAN": -4.66, "PBEsol": -4.57}, "η_in_HSE06": 0.19}, {"nucleus": "¹⁷O", "count": 1, "place_Å": "1.25 -2.46 -0.32", "from_the_nearest_atom_with_the_most_spin_Å": 3.14, "neighbours": "1 Si at 1.57 Å and 1 Mg at 1.80 Å", "spin_on_each_atom": {"HSE06": 0.025, "DD-PBE0": 0.009, "r²SCAN": 0.075, "PBEsol": 0.111}, "spin_in_its_sphere_in_HSE06": {"p": 0.022}, "isotropic_a_MHz": {"HSE06": -1.3, "DD-PBE0": -0.66, "r²SCAN": -7.13, "PBEsol": -2.73}, "core's_part_of_a_in_HSE06_MHz": 3.62, "axial_b_MHz": {"HSE06": -4.45, "DD-PBE0": -1.82, "r²SCAN": -11.8, "PBEsol": -16.3}, "principal_values_in_HSE06_MHz": [-10.2, 3.24, 3.06], "axis_of_b_in_HSE06": "0.82 0.40 0.40", "quadrupole_coupling_eQVzz/h_MHz": {"HSE06": -2.87, "DD-PBE0": -3.05, "r²SCAN": -2.32, "PBEsol": -2.07}, "η_in_HSE06": 0.33}], "agreement_between_methods": {"about": "Each is against HSE06. The overlap is 1 − Σ|s − s′|/Σ(|s| + |s′|) over all atoms, and is 1 where their spins are the same. The counts and the mean are over the shells above that have a principal value of 5 MHz or more in HSE06, and the mean is of the changes' sizes, in the principal value whose axis lies nearest to that of HSE06's largest.", "DD-PBE0": {"overlap_of_the_atoms'_spins": 0.92, "shells_with_the_same_sign_of_a": "6 of 6", "same_strongest_shell": true, "mean_change_in_the_largest_principal_value_percent": 25}, "r²SCAN": {"overlap_of_the_atoms'_spins": 0.85, "shells_with_the_same_sign_of_a": "6 of 6", "same_strongest_shell": true, "mean_change_in_the_largest_principal_value_percent": 55}, "PBEsol": {"overlap_of_the_atoms'_spins": 0.73, "shells_with_the_same_sign_of_a": "6 of 6", "same_strongest_shell": true, "mean_change_in_the_largest_principal_value_percent": 67}}, "host_crystal": {"space_group": "P3_221", "primitive_cell_Å": ["4.9192 0.0000 0.0000", "-2.4596 4.2602 0.0000", "0.0000 0.0000 5.4160"], "supercell_matrix": [[-2, 1, 0], [-2, -3, 0], [2, 1, 2]], "nearest_image_Å": 13}, "run_times": ["a rough start in PBEsol or PBEsol+U, an HSE06 relaxation, and the couplings in HSE06 and then in the three other methods, in VASP (143 atoms): 5,757 s on 16 vCPUs (AMD EPYC)."]}